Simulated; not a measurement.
{"formula": "MgHf4GaC2", "space_group": "P-6m2", "property": "electric field gradients and quadrupole couplings", "method": {"name": "r²SCAN", "program": "dft", "known_error": "In our tests on 74 crystals, 83 quadrupole couplings of various elements lay typically 10% from the measured ones, and within 25% four times in five, though small ones can be far off."}, "notes": ["The gradients are for atoms at rest. Vzz is the tensor's principal value of largest size. A coupling is the size of eQVzz/h, for the isotope's tabulated quadrupole moment Q (Stone, IAEA, INDC(NDS)-0833, 2021). A site's number counts its element's sites in the structure's order.", "Spin–orbit coupling is left out, which can move the gradients at and beside Hf. In our tests it moved some heavy elements' by next to nothing, and Bi's in Bi₂Se₃ by over half."], "values": {"sites": {"Mg": {"Vzz_1e21_V_per_m2": -2.7, "asymmetry": 0.0, "isotope": "25Mg", "quadrupole_coupling_size_MHz": 13.0, "highest_NQR_line_MHz": 3.89}, "Hf1": {"Vzz_1e21_V_per_m2": 7.96, "asymmetry": 0.0, "isotope": "177Hf", "quadrupole_coupling_size_MHz": 648, "highest_NQR_line_MHz": 139}, "Hf2": {"Vzz_1e21_V_per_m2": 14.1, "asymmetry": 0.0, "isotope": "177Hf", "quadrupole_coupling_size_MHz": 1152, "highest_NQR_line_MHz": 247}, "Ga": {"Vzz_1e21_V_per_m2": -17.1, "asymmetry": 0.0, "Vzz_axis": "along c", "isotope": "69Ga", "quadrupole_coupling_size_MHz": 70.8, "highest_NQR_line_MHz": 35.4}, "C": {"Vzz_1e21_V_per_m2": 0.27, "asymmetry": 0.0}}}, "structure": {"cell": {"a": 3.277, "c": 14.814}, "sites": [["Mg", "1a", 0, 0, 0], ["Hf", "2g", 0, 0, 0.3481], ["Hf", "2h", "1/3", "2/3", 0.1806], ["Ga", "1d", "1/3", "2/3", 0.5], ["C", "2i", "2/3", "1/3", 0.2642]], "relaxed_in": "r²SCAN", "starting_structure": "a calculated one from the Open Quantum Materials Database"}, "ground_state": {"method": "r²SCAN", "program": "dft", "energy_above_hull_meV_per_atom": 70, "magnetic_order": "none"}, "notes_on_the_results": {"notes": ["By Löwdin's projections, Ga's p orbital along the axis of Vzz holds 1.07 electrons, and the two across it 0.63 each on average. These counts move charge from anions to cations, so they compare only between sites with like neighbours, and to about 0.03 electron. In our tests such counts followed large changes of a gradient, but not always those of about 10%.", "At Mg, Hf1, Hf2 and C, a coarser mesh of k-points may change the gradient by up to a quarter, or by 0.04 × 10²¹ V/m² where it is small."]}, "run_times": {"this_property": ["r²SCAN single point with electric field gradients (8 atoms, 3,750 k-points): 25 s on 16 vCPUs (Intel Xeon).", "r²SCAN single point with electric field gradients (8 atoms, 1,805 k-points): 61 s on 4 vCPUs (Intel Xeon).", "r²SCAN single point (8 atoms, 900 k-points): 41 s on 4 vCPUs (AMD EPYC).", "Together these used 13 vCPU-minutes."]}}